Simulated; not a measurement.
{"formula": "Pd6AuIn5", "space_group": "Immm", "property": "relaxed structure and formation energy", "method": {"name": "r²SCAN", "program": "dft", "known_error": "On alloys and other crystals with few anions or none in our tests, it missed measured formation enthalpies by 0.05 eV per atom and volumes by 1.5% on average. Its competing phases and elements may have used any of our builds. Put on one zero, their energies agreed within 0.13 meV per atom in nine of ten, but about one magnetic run in fifty ended in another state."}, "notes": ["A learned potential took the relaxation's first steps, and DFT finished it. No distortion of lower symmetry was looked for, except any that an order of spins or orbitals brings, so the crystal may be unstable against one.", "The values with spin–orbit coupling rest on a further run, with no atom moved. All the others leave it out.", "The hull is built from a list of measured and predicted phases of these elements, in the same method. Most of those were relaxed by a learned potential and then loosely by DFT, which in a few left the potential's cell as it was.", "In our tests the cohesive energies of 22 transition metals missed by 0.4 eV per atom on average, and a compound carries its elements' errors in proportion.", "The states at the Fermi level are averaged over about 0.1 eV.", "A label such as Pd1 counts that element's sites, in the structure's order.", "The formation energy is relative to fcc Pd (ferromagnetic in r²SCAN, unlike the real metal; the moments lower that metal by about 10 meV per Pd atom), fcc Au and tetragonal In.", "Our list of phases has no other structure of this formula, so none was compared."], "values": {"formation_energy_eV_per_atom": -0.533, "energy_above_hull_meV_per_atom": 8, "cohesive_energy_eV_per_atom": 3.87, "band_gap_eV": 0.0, "states_at_fermi_level_per_eV_per_atom": 0.34, "unenhanced_sommerfeld_coefficient_mJ_per_K2_per_mol_of_atoms": 0.8, "density_g_per_cm3": 11.35, "volume_Å3_per_atom": 17.19, "magnetic_order": "none", "formation_energy_with_spin_orbit_eV_per_atom": -0.53, "band_gap_with_spin_orbit_eV": 0.0, "states_at_fermi_level_with_spin_orbit_per_eV_per_atom": 0.34, "dimensions_of_bonding": 3, "is_polar": false, "nearest_neighbours_Å": {"Pd–In": 2.75, "Pd–Au": 2.88}, "neighbours": {"Pd1": "6 In (2 at 2.75, 2 at 2.77 and 2 at 2.79 Å), 2 Au at 2.88 Å and 5 Pd (1 at 3.13 and 4 at 3.25 Å)", "Pd2": "7 In at 2.77 to 2.86 Å, 1 Au at 2.91 Å and 5 Pd (2 at 3.10, 1 at 3.24 and 2 at 3.25 Å)", "Au": "8 Pd (4 at 2.88 and 4 at 2.91 Å) and 6 In (4 at 3.10 and 2 at 3.35 Å)", "In1": "8 Pd (4 at 2.75 and 4 at 2.84 Å), 4 In at 3.23 Å and 2 Au at 3.35 Å", "In2": "8 Pd (2 at 2.77, 2 at 2.85 and 4 at 2.86 Å), 2 Au at 3.10 Å and 4 In (2 at 3.28 and 2 at 3.36 Å)", "In3": "8 Pd (2 at 2.77, 4 at 2.78 and 2 at 2.79 Å) and 6 In (2 at 3.23, 2 at 3.28 and 2 at 3.36 Å)"}, "lowest_mixture_of_other_formulas": [{"formula": "Pd13In9", "space_group": "P-3m1", "share_of_atoms": 0.349, "formation_energy_eV_per_atom": -0.588, "structure_is_by_analogy": true}, {"formula": "Pd2AuIn", "space_group": "P4/mmm", "share_of_atoms": 0.333, "formation_energy_eV_per_atom": -0.478, "structure_is_from": "OQMD"}, {"formula": "Pd2In3", "space_group": "P-3m1", "share_of_atoms": 0.318, "formation_energy_eV_per_atom": -0.556, "structure_is_from": "the Materials Project"}], "energy_above_that_mixture_meV_per_atom": 8}, "structure": {"cell": {"a": 4.523, "b": 6.709, "c": 13.595}, "sites": [["Pd", "4g", 0, 0.2666, 0], ["Pd", "8l", 0, 0.2414, 0.328], ["Au", "2b", 0, 0.5, 0.5], ["In", "2c", 0.5, 0.5, 0], ["In", "4i", 0, 0, 0.1555], ["In", "4j", 0.5, 0, 0.3306]], "relaxed_in": "r²SCAN", "before_relaxation": {"source": "a calculated one from the Alexandria database", "space_group": "Immm", "cell": {"a": 4.537, "b": 6.846, "c": 13.679}, "sites": [["Pd", "4g", 0, 0.268, 0], ["Pd", "8l", 0, 0.241, 0.3284], ["Au", "2b", 0, 0.5, 0.5], ["In", "2c", 0.5, 0.5, 0], ["In", "4i", 0, 0, 0.1548], ["In", "4j", 0.5, 0, 0.3299]]}}, "notes_on_the_results": {"notes": ["The relaxed crystal is itself among the listed phases, one from Alexandria.", "No lower state came from starting with parallel spins."]}, "run_times": {"relaxation_and_ground_state": ["The learned potential PET-MAD, first guess at the structure, which DFT may not use (12 atoms): 11 s on 4 vCPUs (AMD EPYC).", "r²SCAN single point, 5 runs (12 atoms): from 13 s (160 k-points, light settings) to 30 s (432 k-points) on 4 vCPUs (AMD EPYC), summing to 1.7 min.", "r²SCAN relaxation (12 atoms, 192 k-points, 5 steps): 12 s on 16 vCPUs (AMD EPYC).", "r²SCAN single point with band energies (12 atoms, 192 k-points, bands at 171 k-points): 9 s on 16 vCPUs (AMD EPYC).", "r²SCAN single point with density of states (12 atoms, 135 k-points, 1,080-point k-mesh for the density of states): 14 s on 16 vCPUs (AMD EPYC).", "r²SCAN+SOC single point with density of states (12 atoms, 135 k-points, 1,080-point k-mesh for the density of states): 45 s on 16 vCPUs (AMD EPYC).", "Together these used 29 vCPU-minutes."]}}